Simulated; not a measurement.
{"formula": "RbHg2ScF8", "space_group": "P-1", "property": "effective masses", "method": {"name": "r²SCAN without spin–orbit coupling or phonons, as the bare bands' conductivity masses, averaged over each edge's carriers at 300 K", "program": "The DFT code and BoltzTraP2 26.3.1", "known_error": "In our tests against HSE06 with spin–orbit coupling, r²SCAN's mean masses were 8% off for the electrons of 12 semiconductors and 13% off for the holes of nine, which were mostly too light."}, "notes": ["A carrier's mass is the harmonic mean over directions.", "The distance to the next band is the least at one k-point, among the states within 0.1 eV of the edge.", "Spin–orbit coupling on its heavy atoms can change the masses markedly.", "Coordinates of k are in the reciprocal axes of the conventional cell.", "The remaining notes are on the crystal's structure and ground state.", "The gap of a halide in r²SCAN is typically 25 to 35% too narrow, by our tests.", "With spin–orbit coupling a gap in r²SCAN is usually too narrow, so it needn't be nearer the real one than the gap without."], "structure": {"cell": {"a": 4.9, "b": 5.446, "c": 7.705, "alpha": 80.17, "beta": 85.1, "gamma": 87.87}, "sites": [["Rb", "1a", 0, 0, 0], ["Hg", "2i", 0.4544, 0.4664, 0.2463], ["Sc", "1b", 0, 0, 0.5], ["F", "2i", 0.1153, 0.7483, 0.7081], ["F", "2i", 0.1786, 0.8025, 0.3257], ["F", "2i", 0.3325, 0.2283, 0.4875], ["F", "2i", 0.4597, 0.2683, 0.9841]], "relaxed_in": "r²SCAN", "starting_structure": "a calculated one from the Alexandria database"}, "values": {"electron_mass_mₑ": 0.74, "electron_masses_by_direction_mₑ": {"at 10° from [11−1]": 0.61, "at 13° from [1−10]": 0.8, "at 23° from [111]": 0.85}, "electron_density_of_states_mass_mₑ": 0.73, "effective_density_of_conduction_states_at_300_K_per_cm3": 1.6e+19, "conduction_bottom_at": "Γ", "distance_to_the_next_conduction_band_eV": 1.68, "hole_mass_mₑ": 2.9, "hole_masses_by_direction_mₑ": {"at 7° from [1−1−1]": 1.3, "at 3° from [1−11]": 3.9, "at 10° from [110]": 43}, "hole_density_of_states_mass_mₑ": 8.1, "effective_density_of_valence_states_at_300_K_per_cm3": 5.7e+20, "valence_top_at": "zone-boundary point k = (0.5, 0, 0)", "distance_to_the_next_valence_band_eV": 0.14}, "ground_state": {"method": "r²SCAN", "program": "dft", "energy_above_hull_meV_per_atom": 77, "magnetic_order": "none"}, "run_times": {"this_property": ["r²SCAN single point with band energies, 5 runs (12 atoms, 60 k-points): from 6 s (bands at 142 k-points) to 12 s (bands at 320 k-points) on 16 vCPUs, summing to 46 s.", "BoltzTraP2, band interpolation and Boltzmann transport (12 atoms, 3 bands, 672 irreducible k-points): 9 s on 4 vCPUs (AMD EPYC).", "Together these used 13 vCPU-minutes."]}}